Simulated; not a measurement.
{"formula": "K3NaSn3Se8", "space_group": "P4/nbm", "property": "relaxed structure and ground state", "method": {"name": "vdW-DF2", "program": "VASP 6.6.1", "in_general": "The crystal is relaxed with density functional theory in VASP, a plane-wave PAW code, using vdW-DF2, a nonlocal van der Waals functional, with spin. DFT starts from a learned potential's guess (PET-MAD or PET-OMat) where that lies near the starting structure, and from the starting structure too where the guess goes far. A few collinear magnetic orders are tried wherever a moment survives, and the relaxation keeps the starting symmetry unless such an order lowers it. All this is at 0 K, for perfectly ordered crystals, without zero-point energy, spin–orbit coupling or a Hubbard U. VASP gives the energies, forces and stresses, and our own optimiser moves the atoms and the cell, with the stress corrected for the finite cutoff."}, "values": {"volume_Å3_per_atom": 33.62, "density_g_per_cm3": 3.71, "formation_energy_eV_per_atom": -0.809, "band_gap_eV": 0.99, "least_direct_gap_eV": 0.99, "magnetic_order": "none"}, "structure": {"origin_choice": 2, "cell": {"a": 8.432, "c": 14.187}, "sites": [["K", "2a", 0.25, 0.25, 0], ["K", "4g", 0.25, 0.25, 0.2772], ["Na", "2c", 0.75, 0.25, 0], ["Sn", "2d", 0.75, 0.25, 0.5], ["Sn", "4h", 0.75, 0.25, 0.2421], ["Se", "8m", 0.0682, 0.9318, 0.1422], ["Se", "8m", 0.0843, 0.9157, 0.6246]], "relaxed_in": "vdW-DF2", "starting_structure": "a measured one from the Crystallography Open Database", "before_relaxation": {"space_group": "P4/nbm", "origin_choice": 2, "cell": {"a": 8.121, "c": 13.672}, "sites": [["K", "2a", 0.25, 0.25, 0], ["K", "4g", 0.25, 0.25, 0.2773], ["Na", "2c", 0.75, 0.25, 0], ["Sn", "2d", 0.75, 0.25, 0.5], ["Sn", "4h", 0.75, 0.25, 0.2458], ["Se", "8m", 0.0689, 0.9311, 0.1473], ["Se", "8m", 0.0858, 0.9142, 0.622]]}}, "measured": ["Measured at an unlisted temperature: a = 8.121 Å and c = 13.672 Å (Chen et al., Acta Crystallographica C, 2000; COD 2011406). The relaxed volume is 11.9% larger. In the measured cell, the relaxed fractional coordinates put every atom within 0.07 Å of its measured place."], "notes_on_the_results": {"notes": ["Relaxed K₃NaSn₃Se₈: space group P4/nbm, 30 atoms in the primitive cell, 33.62 Å³ per atom, 3.71 g/cm³", "Neighbours: K1 has 8 Se at 3.69 Å. K2 has 8 Se (4 at 3.44 and 4 at 3.64 Å). Na has 4 Se at 2.96 Å [NaSe₄ tetrahedron, angles 94 to 118°]. Sn1 and Sn2 have 4 Se at 2.59 to 2.74 Å [SnSe₄ tetrahedron, angles 92 to 116°]. Se1 has 1 Sn at 2.59 Å, 1 Na at 2.96 Å and 4 K (2 at 3.64 and 2 at 3.69 Å). Se2 has 2 Sn at 2.65 and 2.74 Å (86° apart) and 2 K at 3.44 Å. The shortest Na–Sn distance is 3.43 Å, Sn–Sn 3.66 Å and K–K 3.93 Å.", "Formation energy: −0.809 eV per atom, from bcc K (space group Im-3m), bcc Na (space group Im-3m), grey Sn (space group Fd-3m) and trigonal Se (space group P3_121).", "Magnetism: no moments survive from a start with parallel spins.", "Band gap (vdW-DF2): 0.99 eV, direct, at Γ."]}, "run_times": {"this_calculation": ["The learned potential PET-MAD, first guess at the structure, which DFT may not use (30 atoms): 18 s on 4 vCPUs (AMD EPYC).", "VASP, vdW-DF2 single point, 2 runs (30 atoms): 3.3 min (8 k-points, spin-polarised, light settings) and 5.8 min (36 k-points) on 32 vCPUs (AMD EPYC).", "The learned potential PET-OMat, finite-difference Hessian to precondition DFT's relaxation, 2 runs (30 atoms): 20 s each on 4 vCPUs (AMD EPYC).", "VASP, vdW-DF2 relaxation, 2 runs (30 atoms, 3 steps): 7.3 min (18 k-points) and 9.1 min (8 k-points) on 32 vCPUs.", "VASP, vdW-DF2 single point with band energies (30 atoms, 36 k-points, bands at 38 k-points): 18 min on 32 vCPUs (AMD EPYC).", "Together these used 23 vCPU-hours."]}}